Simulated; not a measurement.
{"formula": "GaN", "space_group": "F-43m", "property": "the electronic and static permittivities, Born charges and optical vibrations at Γ", "method": {"name": "the dielectric response, starting from the crystal as relaxed in PBE0", "program": "our DFT code", "run_in": "PBE0", "as_run": ["Our DFT code calculated the response to a field and the vibrations at Γ by perturbation theory in PBE0, for the relaxed crystal."], "by_quantity": ["birefringence: PBE0, of the electrons alone, at long wavelengths; in size", "refractive index: PBE0, of the electrons alone, at long wavelengths"], "in_general": "Perturbation theory gives the electronic permittivity and, except in most magnets, the Born charges. Where it can't take the ground state's functional, another stands in. Harmonic vibrations give the ions' part. Against measurements, r²SCAN's electronic permittivity was typically 5% off (HSE06's 2%), at worst 31% high or 66% low, and the top frequency 3%. Across 120 crystals, r²SCAN's static permittivity was typically 4% off below 20, and 21% above. Our DFT code gives the electrons' response and force constants. A repeat uses VASP. Our own scripts take slopes where runs give only forces or Berry phases, impose symmetry and sum rules, find the modes, and apply Gonze and Lee's formulas."}, "notes": ["Our DFT code calculated the response to a field and the vibrations at Γ by perturbation theory in PBE0, for the relaxed crystal."], "values": {"electronic_permittivity": 5.13, "static_permittivity": 9.5, "refractive_index": 2.266, "birefringence": 0, "lowest_optical_vibration_at_Γ_in_cm⁻¹": 551, "highest_vibration_at_Γ_without_the_longitudinal_shift_in_cm⁻¹": 551, "highest_vibration_at_Γ_with_the_longitudinal_shift_in_cm⁻¹": 751}, "structure": {"cell": {"a": 4.497}, "sites": [["Ga", "4a", 0, 0, 0], ["N", "4c", 0.25, 0.25, 0.25]], "relaxed_in": "PBE0", "starting_structure": "a calculated one from the Open Quantum Materials Database"}, "notes_on_the_results": {"notes": ["Electronic permittivity ε∞, with the ions held: 5.13. Well below the gap and above the vibrations, the mean gives a refractive index of 2.266.", "Born charges in e, as means over directions: Ga +2.69, N −2.69.", "Static permittivity, with the ions free and the cell held: 9.54. The ions' part comes from the vibration at 551 cm⁻¹, whose kinetic energy is 83% N and 17% Ga.", "Optical vibrations at Γ, without the longitudinal shift, in cm⁻¹: 551* (×3). Those marked * are infrared-active. With the field that a long polar wave brings, the highest frequency in any direction is 751 cm⁻¹."]}, "run_times": {"this_calculation": ["Our DFT code, PBE0 DFPT Γ-point phonons with their ground state (2 atoms, 9×9×9 k-mesh): 38 s on 16 vCPUs (AMD EPYC).", "Our DFT code, PBE0 single point (2 atoms, 6×6×6 k-mesh): 4 s on 16 vCPUs (AMD EPYC).", "Our DFT code, PBE0 DFPT permittivity and Born charges with their ground state, 2 runs (2 atoms): 14 s (6×6×6 k-mesh) and 33 s (9×9×9 k-mesh) on 16 vCPUs (AMD EPYC).", "Together these used 24 vCPU-minutes."]}}